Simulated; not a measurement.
{"subject": "A step of wet etching: the Si–O bond of Si(OSiH₃)₂(CH₃)–OSiH₃, attacked in water by F⁻ with NH₄⁺, with 3 further water molecules", "context": "The cluster is a free molecule that stands for one site of a low-k organosilicate, with no lattice to hold it. The etchant is met in ammonium fluoride. Clusters and etchants are crossed systematically, so this needn't be a workable etch, and one step's rate isn't a film's etch rate.", "cluster_smiles": "C[Si:1](O[SiH3])(O[SiH3])[O:2][SiH3]", "etchant_smiles": "[F-:3].[NH4+]", "numbered_atoms": "1 is the centre, 2 leaves it, and 3 or an atom like it attacks. Protons on N, O, S and halogens are free to move, so the names are of the starting forms.", "total_charge": 0, "method": {"search": "A learned potential (OrbMol-v2), with a correction for the solvent that we fitted to DFT, searched at random for the complexes, intermediates and saddles, with protons passing directly or by way of the other molecules. It kept only paths on which the named etchant breaks the named bond, though a water may bind the centre too, and which leave the cluster's other bonds whole. So an attack by another of the molecules, on another bond or on a capping group may be faster. Most of that search ran on a quicker network that we taught to copy the potential, which then refined the lowest. All structures are closed shells, so no path by way of radicals, or of the solid's own electrons and holes, was searched.", "structures_and_vibrations": "B3LYP-D4 in PySCF, in a C-PCM continuum of water with SMD's radii (but at least 2 Å for metals), then converged the lowest candidates, followed each saddle downhill to both its ends by relaxations in short steps, and gave the vibrations, by differences of its forces. Its basis is def2-SVP on H to F, and def2-TZVP on heavier atoms without the main groups' f functions, with diffuse functions on N, chalcogens and halogens. Every structure, vibration and energy here is from DFT or beyond. ", "energies": "Final energies are single points by PySCF, in the def2-TZVPD basis with density fitting, in SMD's continuum of water at 25 °C, with SMD18's radii for Br and I and at least 2 Å for each metal. Elements past Kr have def2's scalar-relativistic core potentials, and there is no other relativity, no spin–orbit coupling and no counterpoise correction. The second continuum is C-PCM, with 1.2 times the van der Waals radii (1.32 Å for H, and at least 2.4 Å for metals) and no surface tensions. The values in a vacuum are on the same structures. There most ions with two or more negative charges don't bind their last electrons, which only the basis holds in. CCSD(T) is a composite estimate of its basis limit in a vacuum, with ωB97M-V's solvation energy added: Hartree–Fock in quadruple zeta, MP2's correlation extrapolated from triple and quadruple zeta (both by PySCF), and Psi4's DLPNO-CCSD(T) less its local MP2 in triple zeta, with its normal cut-offs, but for a tight one on pairs and looser ones on triples. The bases are jun-cc-pV(n+d)Z for H, B to F and Al to Cl, cc-pwCVnZ for the d block, and aug-cc-pwCVnZ less its highest diffuse shell for the heavier p block, with core potentials from Cu on. The d block's outer cores and the heavier p block's d shells are correlated, and other cores are frozen. On 14 small reactions of ours, the local approximation was 0.014 eV (0.6% of their mean size) from canonical CCSD(T) on average, and at most 0.04 eV (3%), and bound every complex a little too weakly.", "charges_and_bond_orders": "Charges, Wiberg's bond orders (both in intrinsic atomic orbitals) and frontier levels are ωB97M-V's in SMD. Atoms are numbered by their lines in that point's own structure, and angles are in degrees.", "free_energies": "A free energy adds to each method's energy the zero-point and thermal terms of a rigid rotor and harmonic oscillator, with Grimme's free-rotor entropy for soft modes, at 1 mol/L. Each state is the lowest arrangement that was found for it, with no symmetry number or entropy of conformers, so values are for one bond. Changes of conformer and of hydrogen bonds, the moves of protons away from an intermediate's centre or within the reactants' and products' complexes, and a metal's uptake of water are all taken to be fast.", "barriers_and_rates": "The barrier is the largest rise in free energy along the path, from the separate reactants, their complex, or any intermediate that is reached before that rise's top. B3LYP-D4, with estimated thermal terms, judges which minima off the path are so reached. But where such a minimum seemed deep enough to raise the barrier, and its way in lay within about 30 kJ/mol of that top, ωB97M-V at 25 °C settles it for all methods. Every method's barrier is along the path that is lowest by ωB97M-V, which needn't be its own lowest. Rates are Eyring's, with no tunnelling or recrossing. The continuum is that of pure water at 25 °C at every temperature, which is a rough stand-in for a hot or concentrated bath, and its own entropy is counted in the energy. Bringing molecules together costs a gas's entropy here, so a barrier from the separate reactants probably grows too fast with temperature, by roughly 15 kJ/mol in 100 K, and these rates give no reliable activation energy."}, "known_errors": "These calculations missed their check against measurements, in every method. On 31 measured rates of molecules in water, ωB97M-V's barriers are 13 kJ/mol (17%) off on average, which is over a hundredfold in rate. It orders 49 of 53 clearly different pairs of molecules' rates rightly, but its differences are about as far off as the measured ones are large. Against 19 etch rates of Si, Ge and their compounds, each taken as one site's barrier, it's 27 kJ/mol (30%) off, and orders only 16 of 21 clear pairs rightly, so it doesn't predict selectivities. Its 22 activation energies are 30 kJ/mol (51%) too low on average. No molecule tested an oxidation, fluoride's attack on Si, or any bond of Si or Ge but Si–O, and nothing tested HfO₂, ZrO₂, a low-k film or any III–V compound but AlN. For Si–O bonds, ωB97M-V's barriers are 13 kJ/mol (19%) too high on average for four methylsiloxanes with H₃O⁺ and OH⁻, but 30 (30%) too low against six etch rates of silica. In our own tests, three new searches in place of the one, with an earlier and less thorough way of following them up, moved 102 barriers by 4 kJ/mol (6%) on average, 13 of them by over 10, and by at most 26. Converging and vibrating the structures again in a triple-zeta basis on every atom moved 21 smaller cases' barriers by 1.2 kJ/mol (1.4%) on average, and by at most 4. The forces leave out the grid's response. Adding it, on a finer grid, moved 34 structures' free energies by 0.3 kJ/mol on average (0.4% of a typical barrier), and by at most 3.", "separate_reactants": {"about": "The zero of every level is the cluster alone at 1 mol/L, and the etchant together with its waters at 1 mol/L, each in the continuum. That leaves out the coming together of F⁻ and NH₄⁺ from a dilute bath, whose free energy is −6 kJ/mol by ωB97M-V at 1 mol/L, from three waters round each. The etchant's waters are arranged as in a further search, for forms with fewer hydrogen bonds, whose softer vibrations lower the free energy. ", "cluster": {"centre": "Si2", "centre's_charge": 1.84, "centre's_neighbours": [{"atoms": "Si2–O7", "group": "O(Si), which leaves", "length_ang": 1.637, "bond_order": 0.72, "charge": -1.01, "hydrogen_bonds_accepted": 0}, {"atoms": "Si2–C1", "group": "CH₃", "length_ang": 1.834, "bond_order": 0.82, "charge": -0.93, "angle_from_the_leaving_atom": 111}, {"atoms": "Si2–O3", "group": "O(Si)", "length_ang": 1.637, "bond_order": 0.72, "charge": -1.01, "hydrogen_bonds_accepted": 0, "angle_from_the_leaving_atom": 108}, {"atoms": "Si2–O5", "group": "O(Si)", "length_ang": 1.637, "bond_order": 0.72, "charge": -1.01, "hydrogen_bonds_accepted": 0, "angle_from_the_leaving_atom": 108}], "highest_filled_eV": -10.901, "lowest_empty_eV": 0.839}, "etchant_with_its_waters": {"molecules": "F⁻ + NH₄⁺ + 3 H₂O", "highest_filled_eV": -11.274, "imaginary_modes_counted_as_real_per_cm": ["50i", "33i", "23i", "15i"]}}, "mechanism": "associative: the centre takes a new group, and the bond breaks afterwards", "lowest_path_found": [{"point": "the reactants' complex", "molecules": "Si₄CH₁₂O₃ + F⁻ + NH₄⁺ + 3 H₂O", "free_energy_at_25_C_kJ_per_mol": {"ωB97M-V": 47.2, "PBE0-D3(BJ)": 41.3, "r²SCAN-D4": 43.2, "LC-ωPBE-D3(BJ)": 47.5, "ωB97M-V in C-PCM": 47.7}, "energy_without_thermal_terms_by_ωB97M-V_kJ_per_mol": -33.9, "centre": "Si2", "centre's_charge": 1.83, "centre's_neighbours": [{"atoms": "Si2–O7", "group": "O(Si), which leaves", "length_ang": 1.642, "bond_order": 0.71, "charge": -1.0, "hydrogen_bonds_accepted": 1}, {"atoms": "Si2–C1", "group": "CH₃", "length_ang": 1.837, "bond_order": 0.81, "charge": -0.94, "angle_from_the_leaving_atom": 112}, {"atoms": "Si2–O3", "group": "O(Si)", "length_ang": 1.642, "bond_order": 0.71, "charge": -1.0, "hydrogen_bonds_accepted": 1, "angle_from_the_leaving_atom": 106}, {"atoms": "Si2–O5", "group": "O(Si)", "length_ang": 1.626, "bond_order": 0.74, "charge": -1.01, "hydrogen_bonds_accepted": 0, "angle_from_the_leaving_atom": 108}]}, {"point": "saddle 1", "what": "Between the two ends of its descents, Si2–F9 forms.", "unstable_mode_per_cm": "110i", "that_mode_mostly_changes": ["Si2–F9"], "free_energy_at_25_C_kJ_per_mol": {"ωB97M-V": 66.1, "PBE0-D3(BJ)": 72.3, "r²SCAN-D4": 64.2, "LC-ωPBE-D3(BJ)": 76.0, "ωB97M-V in C-PCM": 62.8}, "energy_without_thermal_terms_by_ωB97M-V_kJ_per_mol": -26.3, "centre": "Si2", "centre's_charge": 1.79, "centre's_neighbours": [{"atoms": "Si2–O7", "group": "O(Si), which leaves", "length_ang": 1.656, "bond_order": 0.71, "charge": -1.0, "hydrogen_bonds_accepted": 0}, {"atoms": "Si2–C1", "group": "CH₃", "length_ang": 1.855, "bond_order": 0.81, "charge": -0.91, "angle_from_the_leaving_atom": 120}, {"atoms": "Si2–O3", "group": "O(Si)", "length_ang": 1.704, "bond_order": 0.61, "charge": -1.03, "hydrogen_bonds_accepted": 0, "angle_from_the_leaving_atom": 96}, {"atoms": "Si2–O5", "group": "O(Si)", "length_ang": 1.672, "bond_order": 0.68, "charge": -0.99, "hydrogen_bonds_accepted": 1, "angle_from_the_leaving_atom": 116}, {"atoms": "Si2–F9", "group": "F", "length_ang": 2.16, "bond_order": 0.22, "charge": -0.63, "hydrogen_bonds_accepted": 2, "angle_from_the_leaving_atom": 81}]}, {"point": "intermediate 1", "what": "an adduct", "molecules": "Si₄CH₁₂O₃F⁻ + NH₄⁺ + 3 H₂O", "free_energy_at_25_C_kJ_per_mol": {"ωB97M-V": 58.8, "PBE0-D3(BJ)": 64.7, "r²SCAN-D4": 57.3, "LC-ωPBE-D3(BJ)": 68.5, "ωB97M-V in C-PCM": 56.6}, "energy_without_thermal_terms_by_ωB97M-V_kJ_per_mol": -35.0, "centre": "Si2", "centre's_charge": 1.78, "centre's_neighbours": [{"atoms": "Si2–O7", "group": "O(Si), which leaves", "length_ang": 1.69, "bond_order": 0.65, "charge": -0.99, "hydrogen_bonds_accepted": 1}, {"atoms": "Si2–C1", "group": "CH₃", "length_ang": 1.868, "bond_order": 0.79, "charge": -0.9, "angle_from_the_leaving_atom": 121}, {"atoms": "Si2–O3", "group": "O(Si)", "length_ang": 1.771, "bond_order": 0.53, "charge": -1.01, "hydrogen_bonds_accepted": 1, "angle_from_the_leaving_atom": 92}, {"atoms": "Si2–O5", "group": "O(Si)", "length_ang": 1.675, "bond_order": 0.68, "charge": -1.0, "hydrogen_bonds_accepted": 0, "angle_from_the_leaving_atom": 116}, {"atoms": "Si2–F9", "group": "F", "length_ang": 1.852, "bond_order": 0.38, "charge": -0.62, "hydrogen_bonds_accepted": 1, "angle_from_the_leaving_atom": 87}]}, {"point": "saddle 2", "what": "Between the two ends of its descents, Si2–O7 breaks.", "unstable_mode_per_cm": "124i", "that_mode_mostly_changes": ["Si2–O7"], "free_energy_at_25_C_kJ_per_mol": {"ωB97M-V": 87.9, "PBE0-D3(BJ)": 89.3, "r²SCAN-D4": 83.3, "LC-ωPBE-D3(BJ)": 95.0, "ωB97M-V in C-PCM": 87.2}, "energy_without_thermal_terms_by_ωB97M-V_kJ_per_mol": 2.0, "centre": "Si2", "centre's_charge": 1.84, "centre's_neighbours": [{"atoms": "Si2–O7", "group": "O(Si), which leaves", "length_ang": 2.432, "bond_order": 0.16, "charge": -1.02, "hydrogen_bonds_accepted": 2}, {"atoms": "Si2–C1", "group": "CH₃", "length_ang": 1.849, "bond_order": 0.82, "charge": -0.91, "angle_from_the_leaving_atom": 82}, {"atoms": "Si2–O3", "group": "O(Si)", "length_ang": 1.629, "bond_order": 0.74, "charge": -1.0, "hydrogen_bonds_accepted": 0, "angle_from_the_leaving_atom": 83}, {"atoms": "Si2–O5", "group": "O(Si)", "length_ang": 1.641, "bond_order": 0.72, "charge": -1.01, "hydrogen_bonds_accepted": 0, "angle_from_the_leaving_atom": 79}, {"atoms": "Si2–F9", "group": "F", "length_ang": 1.671, "bond_order": 0.55, "charge": -0.62, "hydrogen_bonds_accepted": 0, "angle_from_the_leaving_atom": 177}]}, {"point": "the products' complex", "molecules": "Si₃CH₉O₂F + SiH₃O⁻ + NH₄⁺ + 3 H₂O", "free_energy_at_25_C_kJ_per_mol": {"ωB97M-V": 69.9, "PBE0-D3(BJ)": 65.9, "r²SCAN-D4": 62.6, "LC-ωPBE-D3(BJ)": 75.6, "ωB97M-V in C-PCM": 69.9}, "energy_without_thermal_terms_by_ωB97M-V_kJ_per_mol": -10.9, "centre": "Si2", "centre's_charge": 1.89, "centre's_neighbours": [{"atoms": "Si2–O7", "group": "O(Si), which leaves", "length_ang": 4.129, "bond_order": 0, "charge": -1.04, "hydrogen_bonds_accepted": 3}, {"atoms": "Si2–C1", "group": "CH₃", "length_ang": 1.829, "bond_order": 0.83, "charge": -0.94}, {"atoms": "Si2–O3", "group": "O(Si)", "length_ang": 1.622, "bond_order": 0.75, "charge": -1.01, "hydrogen_bonds_accepted": 0}, {"atoms": "Si2–O5", "group": "O(Si)", "length_ang": 1.626, "bond_order": 0.74, "charge": -1.01, "hydrogen_bonds_accepted": 0}, {"atoms": "Si2–F9", "group": "F", "length_ang": 1.624, "bond_order": 0.62, "charge": -0.58, "hydrogen_bonds_accepted": 0}]}], "barrier": {"at_25_C_kJ_per_mol": {"ωB97M-V": 87.9, "PBE0-D3(BJ)": 89.3, "r²SCAN-D4": 83.3, "LC-ωPBE-D3(BJ)": 95.0, "ωB97M-V in C-PCM": 87.2}, "range_over_the_methods_kJ_per_mol": 11.7, "that_range_as_percent_of_ωB97M-V's_barrier": 13, "by_ωB97M-V_it_runs": "from the separate reactants to saddle 2", "its_parts_by_ωB97M-V_kJ_per_mol": {"energy_in_a_vacuum": -71.1, "the_continuum": 73.0, "zero_point_energy": 14.3, "thermal_enthalpy": -8.1, "minus_T_times_entropy": 79.8}, "the_same_rise_by_the_structures'_B3LYP-D4_kJ_per_mol": 100.1}, "rates": [{"celsius": 25, "barrier_by_ωB97M-V_kJ_per_mol": 87.9, "log10_of_the_rate_per_second_with_1_mol_per_L_of_etchant_with_its_parts_together": {"ωB97M-V": -2.6, "PBE0-D3(BJ)": -2.9, "r²SCAN-D4": -1.8, "LC-ωPBE-D3(BJ)": -3.8, "ωB97M-V in C-PCM": -2.5}}, {"celsius": 80, "barrier_by_ωB97M-V_kJ_per_mol": 101.0, "log10_of_the_rate_per_second_with_1_mol_per_L_of_etchant_with_its_parts_together": {"ωB97M-V": -2.1, "PBE0-D3(BJ)": -2.3, "r²SCAN-D4": -1.4, "LC-ωPBE-D3(BJ)": -3.1, "ωB97M-V in C-PCM": -2.0}}], "another_path": {"mechanism": "associative: the centre takes a new group, and the bond breaks afterwards", "points": ["the reactants' complex", "saddle 1", "intermediate 1", {"point": "saddle 3", "what": "Between the two ends of its descents, H28 moves from O13 to O7 and H34 moves from N10 to O13.", "unstable_mode_per_cm": "256i", "that_mode_mostly_changes": ["O13–H28", "O7–H28"], "free_energy_at_25_C_kJ_per_mol": {"ωB97M-V": 92.2, "PBE0-D3(BJ)": 92.9, "r²SCAN-D4": 85.7, "LC-ωPBE-D3(BJ)": 99.0, "ωB97M-V in C-PCM": 84.2}, "energy_without_thermal_terms_by_ωB97M-V_kJ_per_mol": 14.2, "centre": "Si2", "centre's_charge": 1.81, "centre's_neighbours": [{"atoms": "Si2–O7", "group": "OH(Si), which leaves", "length_ang": 1.906, "bond_order": 0.39, "charge": -0.89, "hydrogen_bonds_accepted": 0}, {"atoms": "Si2–C1", "group": "CH₃", "length_ang": 1.862, "bond_order": 0.79, "charge": -0.92, "angle_from_the_leaving_atom": 92}, {"atoms": "Si2–O3", "group": "O(Si)", "length_ang": 1.667, "bond_order": 0.68, "charge": -1.0, "hydrogen_bonds_accepted": 0, "angle_from_the_leaving_atom": 84}, {"atoms": "Si2–O5", "group": "O(Si)", "length_ang": 1.679, "bond_order": 0.67, "charge": -0.99, "hydrogen_bonds_accepted": 1, "angle_from_the_leaving_atom": 87}, {"atoms": "Si2–F9", "group": "F", "length_ang": 1.737, "bond_order": 0.47, "charge": -0.63, "hydrogen_bonds_accepted": 0, "angle_from_the_leaving_atom": 174}], "other_changing_bonds": [{"atoms": "O7–H28", "length_ang": 1.133, "bond_order": 0.49}, {"atoms": "N10–H34", "length_ang": 1.645, "bond_order": 0.19}, {"atoms": "O13–H28", "length_ang": 1.298, "bond_order": 0.34}, {"atoms": "O13–H34", "length_ang": 1.028, "bond_order": 0.66}]}, {"point": "intermediate 2", "what": "an adduct", "molecules": "Si₄CH₁₃O₃F + NH₃ + 3 H₂O", "free_energy_at_25_C_kJ_per_mol": {"ωB97M-V": 91.7, "PBE0-D3(BJ)": 94.8, "r²SCAN-D4": 89.1, "LC-ωPBE-D3(BJ)": 100.3, "ωB97M-V in C-PCM": 83.2}, "energy_without_thermal_terms_by_ωB97M-V_kJ_per_mol": 12.8, "centre": "Si2", "centre's_charge": 1.81, "centre's_neighbours": [{"atoms": "Si2–O7", "group": "OH(Si), which leaves", "length_ang": 1.958, "bond_order": 0.35, "charge": -0.86, "hydrogen_bonds_accepted": 0}, {"atoms": "Si2–C1", "group": "CH₃", "length_ang": 1.858, "bond_order": 0.8, "charge": -0.92, "angle_from_the_leaving_atom": 89}, {"atoms": "Si2–O3", "group": "O(Si)", "length_ang": 1.662, "bond_order": 0.69, "charge": -1.0, "hydrogen_bonds_accepted": 0, "angle_from_the_leaving_atom": 83}, {"atoms": "Si2–O5", "group": "O(Si)", "length_ang": 1.673, "bond_order": 0.68, "charge": -0.99, "hydrogen_bonds_accepted": 1, "angle_from_the_leaving_atom": 86}, {"atoms": "Si2–F9", "group": "F", "length_ang": 1.721, "bond_order": 0.49, "charge": -0.63, "hydrogen_bonds_accepted": 0, "angle_from_the_leaving_atom": 174}]}, {"point": "saddle 4", "what": "Between the two ends of its descents, Si2–O7 breaks.", "unstable_mode_per_cm": "84i", "that_mode_mostly_changes": ["Si2–O7"], "free_energy_at_25_C_kJ_per_mol": {"ωB97M-V": 91.7, "PBE0-D3(BJ)": 97.0, "r²SCAN-D4": 93.2, "LC-ωPBE-D3(BJ)": 103.0, "ωB97M-V in C-PCM": 83.4}, "energy_without_thermal_terms_by_ωB97M-V_kJ_per_mol": 15.1, "centre": "Si2", "centre's_charge": 1.83, "centre's_neighbours": [{"atoms": "Si2–O7", "group": "OH(Si), which leaves", "length_ang": 2.258, "bond_order": 0.2, "charge": -0.88, "hydrogen_bonds_accepted": 0}, {"atoms": "Si2–C1", "group": "CH₃", "length_ang": 1.847, "bond_order": 0.82, "charge": -0.91, "angle_from_the_leaving_atom": 84}, {"atoms": "Si2–O3", "group": "O(Si)", "length_ang": 1.639, "bond_order": 0.72, "charge": -1.0, "hydrogen_bonds_accepted": 0, "angle_from_the_leaving_atom": 80}, {"atoms": "Si2–O5", "group": "O(Si)", "length_ang": 1.653, "bond_order": 0.69, "charge": -1.0, "hydrogen_bonds_accepted": 1, "angle_from_the_leaving_atom": 81}, {"atoms": "Si2–F9", "group": "F", "length_ang": 1.676, "bond_order": 0.55, "charge": -0.61, "hydrogen_bonds_accepted": 0, "angle_from_the_leaving_atom": 176}]}, "the products' complex"], "barrier_at_25_C_kJ_per_mol": {"ωB97M-V": 92.2, "PBE0-D3(BJ)": 97.0, "r²SCAN-D4": 93.2, "LC-ωPBE-D3(BJ)": 103.0, "ωB97M-V in C-PCM": 84.2}}, "net_reaction": {"about": "That bond's reaction with the neutral reagent, between separate molecules in the continuum with no explicit water, each at 1 mol/L but for water, which is pure. Against eight measured equilibria, ωB97M-V's net reactions are 28 kJ/mol (109%) too favourable for the four in which HF replaces a borate's OH, and 6 (47%) off on average for the rest. Against the NBS tables (Wagman et al., J. Phys. Chem. Ref. Data 11, Suppl. 2, 1982), ωB97M-V in SMD hydrates a lone HF 14 kJ/mol (43%) too weakly, and a water 4 kJ/mol (16%) too strongly, which by itself makes the side with HF too high.", "smiles": "C[Si](O[SiH3])(O[SiH3])O[SiH3] + F >> C[Si](F)(O[SiH3])O[SiH3] + O[SiH3]", "free_energy_at_25_C_kJ_per_mol": {"ωB97M-V": -31.0, "PBE0-D3(BJ)": -27.9, "r²SCAN-D4": -33.5, "LC-ωPBE-D3(BJ)": -26.1, "CCSD(T)": -29.7, "ωB97M-V in C-PCM": -27.6}, "energy_without_thermal_terms_by_ωB97M-V_kJ_per_mol": -24.2}, "other_saddles_or_held_points": {"about": "These are the structures' own B3LYP-D4 energies, with no thermal terms, above the reactants' complex. None is on the paths above.", "list": [{"between": ["intermediate 1", "an adduct"], "is_a_saddle": true, "energy_kJ_per_mol": 82.7, "changing_bonds_ang": ["O–H 1.19", "N–H 1.56", "O–H 1.05", "O–H 1.23"]}]}, "starts_in_the_search": 10298, "series": ["Si(OSiH₃)₂R–OSiH₃, in which what changes is the group R on the centre", "Si–OSiH₃, with OSiH₃ or CH₃ on the centre, in which what changes is the number of CH₃ groups on the centre", "Si(OSiH₃)₂(CH₃)–OSiH₃ with each etchant"], "structures_ang": {"the separate cluster": ["C -0.436 2.514 -1.015", "Si -0.142 0.832 -0.345", "O -1.552 0.116 0.077", "Si -2.288 -0.923 1.121", "O 0.814 0.897 0.982", "Si 1.932 0.108 1.898", "O 0.594 -0.116 -1.459", "Si 0.783 -1.652 -2.021", "H 0.515 2.979 -1.320", "H -0.908 3.155 -0.255", "H -1.099 2.469 -1.893", "H -1.984 -0.538 2.520", "H -1.806 -2.304 0.877", "H -3.748 -0.852 0.884", "H 2.375 1.025 2.972", "H 1.325 -1.108 2.493", "H 3.090 -0.284 1.059", "H -0.543 -2.267 -2.273", "H 1.557 -1.586 -3.281", "H 1.519 -2.465 -1.022"], "the reactants' complex": ["C 1.765 -1.945 2.206", "Si 0.675 -1.049 1.030", "O 0.818 0.578 1.195", "Si 0.332 1.815 2.182", "O -0.896 -1.415 1.241", "Si -2.184 -2.415 1.027", "O 1.054 -1.386 -0.532", "Si 2.310 -1.890 -1.490", "F 0.123 2.203 -2.675", "N -1.120 -0.026 -2.109", "O 2.218 1.738 -1.154", "O -1.382 3.445 -0.970", "O -2.813 1.243 -0.200", "H 2.821 -1.678 2.040", "H 1.503 -1.688 3.245", "H 1.657 -3.035 2.081", "H 1.062 1.738 3.470", "H -1.126 1.715 2.430", "H 0.647 3.086 1.494", "H -3.369 -1.771 1.637", "H -1.925 -3.719 1.682", "H -2.414 -2.624 -0.423", "H 3.593 -1.379 -0.956", "H 2.066 -1.367 -2.852", "H 2.335 -3.371 -1.515", "H -1.810 0.268 -1.385", "H -0.447 -0.685 -1.695", "H -1.602 -0.474 -2.893", "H -0.600 0.848 -2.429", "H 1.819 1.322 -0.372", "H 1.445 1.921 -1.749", "H -0.761 3.018 -1.629", "H -0.808 3.848 -0.302", "H -2.669 1.046 0.737", "H -2.318 2.085 -0.367"], "saddle 1": ["C -2.454 -0.475 0.711", "Si -0.890 0.513 0.846", "O -1.491 2.076 1.164", "Si -1.431 3.111 2.427", "O -0.102 0.911 -0.574", "Si 0.396 2.392 -1.124", "O 0.049 0.399 2.205", "Si 0.949 -0.756 2.957", "F 0.045 -1.393 0.446", "N 2.379 -1.027 -0.770", "O -0.814 -0.734 -2.794", "O 1.806 -0.858 -3.539", "O -1.016 -3.059 -1.274", "H -2.429 -1.339 1.392", "H -3.330 0.142 0.955", "H -2.577 -0.866 -0.310", "H -0.043 3.553 2.722", "H -2.237 4.307 2.076", "H -1.999 2.505 3.661", "H 1.129 3.133 -0.070", "H 1.311 2.125 -2.259", "H -0.744 3.206 -1.604", "H 2.205 -1.061 2.232", "H 1.320 -0.174 4.273", "H 0.186 -2.001 3.208", "H 1.449 -1.170 -0.292", "H 1.975 -1.679 -4.025", "H 3.009 -1.804 -0.546", "H 2.244 -0.974 -1.806", "H -0.953 -1.621 -2.388", "H -0.622 -0.164 -2.021", "H 2.805 -0.156 -0.436", "H 0.826 -0.845 -3.383", "H -0.343 -3.720 -1.495", "H -0.606 -2.498 -0.564"], "intermediate 1": ["C 1.717 0.139 0.757", "Si 0.002 0.789 0.403", "O -0.677 0.085 1.880", "Si -1.881 0.694 2.808", "O -0.497 2.318 0.872", "Si -0.386 3.837 0.262", "O -1.069 -0.084 -0.570", "Si -1.831 0.263 -1.991", "F 0.606 1.585 -1.156", "N 1.917 -2.498 -1.545", "O 1.999 0.017 -2.807", "O -0.526 -2.810 -0.218", "O 0.013 -2.477 2.483", "H 1.676 -0.934 0.997", "H 2.099 0.647 1.659", "H 2.437 0.293 -0.057", "H -3.053 1.140 2.009", "H -2.335 -0.398 3.711", "H -1.437 1.825 3.664", "H 1.025 4.254 0.064", "H -1.125 3.991 -1.014", "H -1.001 4.742 1.267", "H -2.337 1.656 -2.003", "H -0.955 0.045 -3.167", "H -2.982 -0.669 -2.091", "H -0.669 -2.813 3.083", "H 2.687 -2.534 -0.868", "H 1.925 -1.564 -2.025", "H 1.005 -2.644 -1.040", "H 1.511 -0.005 -3.643", "H 1.487 0.635 -2.231", "H 2.052 -3.241 -2.238", "H -0.836 -1.885 -0.327", "H -0.335 -2.868 0.747", "H -0.227 -1.528 2.325"], "saddle 2": ["C -1.789 1.682 1.094", "Si -0.989 0.051 1.437", "O 0.193 -0.009 2.556", "Si 1.693 -0.300 3.136", "O -0.882 -1.069 0.241", "Si -1.575 -2.502 -0.179", "O 0.771 1.013 0.061", "Si 1.595 2.354 0.425", "F -2.185 -0.692 2.337", "N 2.071 -1.167 -0.699", "O -0.443 0.899 -2.253", "O 0.818 -1.301 -3.273", "O -3.098 0.163 -2.125", "H -1.821 1.887 0.016", "H -1.225 2.495 1.575", "H -2.816 1.698 1.488", "H 1.961 0.639 4.250", "H 2.725 -0.123 2.087", "H 1.764 -1.694 3.642", "H -3.053 -2.437 -0.089", "H -1.175 -2.807 -1.571", "H -1.084 -3.582 0.715", "H 3.029 2.257 0.010", "H 1.036 3.565 -0.250", "H 1.599 2.649 1.889", "H 3.081 -1.009 -0.755", "H 1.697 -1.374 -1.650", "H 1.570 -0.285 -0.333", "H 1.895 -1.963 -0.080", "H -0.302 1.740 -2.711", "H 0.012 0.991 -1.353", "H 0.307 -0.499 -2.995", "H 0.163 -2.015 -3.302", "H -3.392 0.301 -1.213", "H -2.152 0.446 -2.127"], "the products' complex": ["C 0.629 1.744 -2.217", "Si -1.025 1.120 -1.748", "O -1.439 1.564 -0.243", "Si -2.604 1.833 0.899", "O -1.137 -0.493 -1.924", "Si -2.140 -1.807 -2.032", "O 0.341 -1.117 1.443", "Si -1.066 -1.732 1.928", "F -2.147 1.759 -2.733", "N 1.305 1.335 1.427", "O 2.835 -1.561 2.393", "O 3.470 0.107 -0.006", "O 1.525 -1.601 -0.856", "H 0.674 2.838 -2.100", "H 1.406 1.293 -1.581", "H 0.852 1.490 -3.265", "H -3.808 1.023 0.606", "H -2.955 3.273 0.888", "H -2.040 1.466 2.216", "H -3.475 -1.471 -1.488", "H -2.261 -2.189 -3.459", "H -1.531 -2.914 -1.265", "H -1.407 -1.358 3.336", "H -2.218 -1.273 1.092", "H -1.087 -3.227 1.871", "H 1.523 1.677 2.367", "H 0.799 0.379 1.478", "H 0.727 2.027 0.943", "H 2.183 1.177 0.899", "H 1.887 -1.470 2.108", "H 3.318 -1.058 1.715", "H 4.099 0.404 -0.680", "H 2.833 -0.495 -0.471", "H 1.018 -1.460 0.003", "H 0.918 -1.283 -1.542"], "saddle 3": ["C -0.408 0.970 -2.297", "Si -0.979 0.806 -0.532", "O -1.353 2.135 0.402", "Si -2.718 2.950 0.825", "O -0.960 -0.700 0.208", "Si -2.015 -1.971 0.073", "O 0.785 1.063 0.142", "Si 1.261 2.311 1.145", "F -2.644 0.608 -0.986", "N 1.192 -2.317 -2.178", "O 3.040 -1.707 1.741", "O 0.559 -0.948 2.566", "O 2.447 -0.533 -0.633", "H 0.676 0.851 -2.423", "H -0.685 1.973 -2.664", "H -0.926 0.239 -2.937", "H -3.671 2.067 1.540", "H -3.387 3.535 -0.362", "H -2.299 4.045 1.732", "H -2.251 -2.319 -1.348", "H -1.362 -3.117 0.750", "H -3.305 -1.689 0.745", "H 2.712 2.082 1.364", "H 1.084 3.627 0.494", "H 0.575 2.280 2.452", "H 0.354 -1.913 -2.603", "H 0.889 -3.137 -1.648", "H 1.562 0.322 -0.221", "H 1.773 -2.663 -2.944", "H 3.098 -2.673 1.710", "H 2.143 -1.510 2.113", "H 0.054 -1.592 3.085", "H 0.047 -0.828 1.735", "H 1.974 -1.226 -1.227", "H 2.740 -1.021 0.181"], "intermediate 2": ["C -0.407 1.042 -2.303", "Si -1.037 0.808 -0.570", "O -1.382 2.107 0.407", "Si -2.727 2.917 0.901", "O -0.966 -0.703 0.145", "Si -1.980 -2.009 0.022", "O 0.779 1.079 0.107", "Si 1.261 2.352 1.086", "F -2.689 0.601 -1.009", "N 1.184 -2.416 -2.152", "O 3.035 -1.659 1.809", "O 0.516 -0.905 2.543", "O 2.478 -0.570 -0.648", "H 0.542 0.511 -2.463", "H -0.210 2.114 -2.468", "H -1.136 0.708 -3.055", "H -3.657 2.015 1.622", "H -3.432 3.536 -0.248", "H -2.269 3.984 1.823", "H -2.239 -2.345 -1.398", "H -1.276 -3.138 0.672", "H -3.262 -1.767 0.725", "H 2.719 2.151 1.270", "H 1.032 3.649 0.414", "H 0.600 2.319 2.405", "H 0.366 -2.003 -2.605", "H 0.849 -3.208 -1.599", "H 1.512 0.375 -0.222", "H 1.765 -2.807 -2.897", "H 3.104 -2.626 1.826", "H 2.125 -1.458 2.143", "H 0.008 -1.558 3.046", "H 0.029 -0.795 1.698", "H 2.005 -1.273 -1.208", "H 2.759 -1.029 0.182"], "saddle 4": ["C -0.506 1.196 -2.311", "Si -1.199 0.838 -0.636", "O -1.417 2.068 0.425", "Si -2.601 2.748 1.346", "O -0.932 -0.636 0.065", "Si -1.553 -2.158 -0.139", "O 0.932 1.160 0.038", "Si 1.449 2.497 0.867", "F -2.810 0.581 -1.021", "N 1.372 -2.286 -2.473", "O 2.283 -2.189 1.983", "O 0.183 -0.564 2.683", "O 2.487 -0.827 -0.434", "H 0.328 0.518 -2.541", "H -0.115 2.224 -2.342", "H -1.276 1.088 -3.089", "H -3.253 1.716 2.189", "H -3.621 3.396 0.486", "H -1.960 3.766 2.208", "H -2.827 -2.295 0.605", "H -1.785 -2.424 -1.578", "H -0.558 -3.111 0.398", "H 2.928 2.418 0.975", "H 1.080 3.724 0.124", "H 0.877 2.558 2.232", "H 2.057 -2.431 -3.219", "H 0.577 -1.803 -2.897", "H 1.566 0.380 -0.153", "H 1.042 -3.214 -2.199", "H 1.951 -3.092 1.870", "H 1.508 -1.672 2.314", "H -0.525 -0.955 3.217", "H -0.203 -0.458 1.789", "H 2.070 -1.382 -1.164", "H 2.451 -1.381 0.381"]}, "run_times": ["search by a learned potential (OrbMol-v2) plus a model of solvation (35 atoms): 1,120 s on 32 vCPUs (Intel Xeon).", "convergence of saddles, with the descents to their ends, by B3LYP-D4 in C-PCM water, in PySCF, 5 runs (35 atoms): 990 to 2,301 s each on 16 vCPUs (AMD EPYC).", "relaxation of the lowest candidates by B3LYP-D4 in C-PCM water, in PySCF, 4 runs (35 atoms): 438 to 1,560 s each on 16 vCPUs (AMD EPYC).", "vibrations by B3LYP-D4 in C-PCM water, in PySCF, 8 runs (35 atoms): 628 to 1,691 s each on 32 vCPUs (AMD EPYC, Intel Xeon).", "def2-TZVPD single points in PySCF, in four functionals in SMD water, and in ωB97M-V also in C-PCM and a vacuum, 9 runs (35 atoms): 754 to 1,063 s each on 8 vCPUs (AMD EPYC, Intel Xeon).", "search by a learned potential (OrbMol-v2) plus a model of solvation, 3 runs (15 to 20 atoms): 174 to 397 s each on 16 vCPUs (AMD EPYC).", "relaxation of the lowest candidates by B3LYP-D4 in C-PCM water, in PySCF (20 atoms): 205 s on 8 vCPUs (AMD EPYC).", "vibrations by B3LYP-D4 in C-PCM water, in PySCF, 2 runs (16 to 20 atoms): 168 to 328 s each on 16 vCPUs (AMD EPYC).", "relaxation of the lowest candidates by B3LYP-D4 in C-PCM water, in PySCF, 4 runs (2 to 16 atoms): 12 to 230 s each on 4 vCPUs (AMD EPYC).", "vibrations by B3LYP-D4 in C-PCM water, in PySCF, 3 runs (2 to 15 atoms): 7 to 250 s each on 4 vCPUs (AMD EPYC).", "search by a learned potential (OrbMol-v2) plus a model of solvation, 2 runs (2 to 6 atoms): 11 to 18 s each on 4 vCPUs (AMD EPYC).", "def2-TZVPD single points in PySCF, in four functionals in SMD water, and in ωB97M-V also in C-PCM and a vacuum, 5 runs (2 to 20 atoms): 11 to 327 s each on 4 vCPUs (AMD EPYC)."]}